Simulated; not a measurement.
{"formula": "Pb2TmSbO6", "space_group": "C2/m", "property": "band gap", "method": {"name": "HSE06, without phonons or spin–orbit coupling, but for the values that name the coupling", "program": "Our DFT code (and our DFT code for the ground state's spin–orbit coupling)", "known_error": "In our tests on 56 compounds of Tl, Pb or Bi, HSE06 without spin–orbit coupling missed the measured gap by 0.5 eV on average, and was usually too wide."}, "notes": ["Real 4f levels can lie within the gap, and absorb light below it.", "In our tests on 16 gaps under 4 eV, HSE06 with the coupling was 0.2 eV narrower than measured on average, and it can be 1 eV narrower in an ionic crystal.", "Coordinates of k are in the reciprocal axes of the conventional cell.", "The remaining notes are on the crystal's structure and ground state.", "A real form can lie above another if it is made at high pressure or temperature. DFT can also misrank two forms, as r²SCAN puts rutile above anatase, and hcp Co above bcc.", "Tm is calculated as trivalent, with its 4f electrons held in the core, so their moment and levels are left out. Its PAW file is pslibrary's, regenerated with an added f projector that was set by agreement with VASP.", "Tm's empty 4f level may really lie below the conduction band, and narrow the gap."], "values": {"band_gap_eV": 3.42, "gap_type": "indirect", "valence_top_at": "zone-boundary point k = (0.5, 0.5, −0.5)", "conduction_bottom_at": "zone-boundary point k = (1, 0, 0)", "least_direct_gap_eV": 3.54, "least_direct_gap_at": "zone-boundary point k = (1, 0, 0)", "band_gap_with_spin_orbit_eV": 3.1, "least_direct_gap_with_spin_orbit_eV": 3.22}, "structure": {"cell": {"a": 10.004, "b": 5.821, "c": 5.889, "beta": 125.11}, "sites": [["Pb", "4i", 0.2466, 0, 0.7281], ["Tm", "2a", 0, 0, 0], ["Sb", "2d", 0, 0.5, 0.5], ["O", "4i", 0.264, 0, 0.1956], ["O", "8j", 0.0431, 0.2593, 0.3083]], "relaxed_in": "r²SCAN", "starting_structure": "a calculated one from the Materials Project"}, "ground_state": {"method": "r²SCAN", "program": "Our DFT code, and our DFT code for spin–orbit coupling", "energy_above_hull_meV_per_atom": 24, "band_gap_eV": 2.8, "band_gap_with_spin_orbit_eV": 2.48, "magnetic_order_without_4f_moments": "none"}, "notes_on_the_results": {"notes": ["The gap with spin–orbit coupling is HSE06's, less the 0.32 eV that the coupling takes from the gap in r²SCAN on this structure. That is only an estimate. The least direct gap with it is estimated in the same way. HSE06 itself wasn't run with the coupling, which the build that ran it can't add with 4f electrons in the core.", "The remaining notes are on the crystal's structure and ground state.", "Another structure of this formula, one from the Materials Project in space group C2/c, lies 7 meV per atom below the crystal.", "The earlier builds can't add it with PAW files that hold 4f electrons in the core. The two runs' gaps are 2.48 eV with the coupling and 2.80 eV without it, and the gap that is given adds that change to the ground state's own."]}, "run_times": {"this_property": ["Our DFT code, HSE06 single point with band energies (10 atoms, 4×4×4 k-mesh, bands at 1 k-point): 37 s on 16 vCPUs (AMD EPYC)."]}}